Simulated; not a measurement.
{"formula": "LaRhSi2", "space_group": "Cmcm", "property": "surface energy and work function", "of": {"face": "(0 1 0)", "terminations": ["half a plane of Si, with La at 1.11 Å beneath it as cut", "half a plane of Si, with Si at 1.36 Å beneath it as cut"]}, "method": {"name": "r²SCAN on a slab", "program": "dft", "known_error": "In our r²SCAN tests, work functions were 0.2 eV too low on average and up to 0.7 (37 faces of 16 crystals), and five elements' mean surface energies within 21% of measurement; compounds' are untested."}, "notes": ["The surface stress is rough: in our test on one face of a metal, it went from 0.8 to 1.9 N/m with the mesh and the thickness.", "The cut leaves half of one plane on each side, and a face that ends in a whole plane can have very different values.", "The cut breaks 27.4 La–Si (3.22 to 3.29 Å), 5.5 Si–Si (2.50 Å) and 2.7 Rh–Si (2.38 Å) bonds per nm², for the two new faces together.", "The slab's two sides differ, so its energy and stress are their means, and any pair of numbers is in the order of the terminations.", "The slab is bare and stoichiometric. A learned potential (PET-OMat) chose its cut and starting positions, from which r²SCAN relaxed it, with its middle held. A reconstruction may have been missed, and no other thickness was tried."], "structure": {"cell": {"a": 4.339, "b": 16.95, "c": 4.205}, "sites": [["La", "4c", 0, 0.1058, 0.25], ["Rh", "4c", 0, 0.3192, 0.25], ["Si", "4c", 0, 0.4598, 0.25], ["Si", "4c", 0, 0.7505, 0.25]], "relaxed_in": "r²SCAN", "starting_structure": "a calculated one from the Open Quantum Materials Database", "slab": {"atoms": 32, "thickness_A": 17.0, "surface_cell": {"a": 6.04, "b": 6.04, "gamma": 88.2}}}, "values": {"mean_surface_energy_J_per_m2": 1.57, "work_function_eV": [3.8, 5.25], "mean_tensile_surface_stress_averaged_over_directions_N_per_m": 0.0, "outer_atoms_move_out_from_slab_middle_A": [{"Si": -0.19}, {"Si": -0.09}]}, "ground_state": {"method": "r²SCAN", "program": "dft", "energy_above_hull_meV_per_atom": 5, "magnetic_order": "none"}, "notes_on_the_results": {"notes": ["Another cut of this face gives 1.56 J/m², as the mean of its two sides.", "Another cut of this face gives 1.66 J/m², as the mean of its two sides."]}, "run_times": {"this_property": ["The learned potential PET-OMat, first guess at the structure, which DFT may not use (8 atoms): 7 s on 4 vCPUs (AMD EPYC).", "The learned potential PET-OMat, screening and relaxations of candidate slabs, 4 runs (at most 112 atoms): from 17 s (1 face) to 2.8 min (13 faces) on 16 vCPUs (Intel Xeon), summing to 4.2 min.", "r²SCAN relaxation in a fixed cell, 5 runs (cell with vacuum): from 26 s (24 atoms, 45 k-points, 6 steps) to 45 s (32 atoms, 36 k-points, 5 steps) on 16 vCPUs (AMD EPYC), summing to 2.9 min.", "r²SCAN single point, 9 runs: from 20 s (8 atoms, 1,456 k-points) to 42 s (32 atoms, 81 k-points, cell with vacuum) on 16 vCPUs (AMD EPYC), summing to 4.2 min.", "Together these used 3.0 vCPU-hours.", "These runs were for 5 cuts of its faces together."]}}